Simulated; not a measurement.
{"formula": "ZrAu6Al2", "space_group": "P-3m1", "property": "relaxed structure and formation energy", "method": {"name": "r²SCAN", "program": "our DFT code", "known_error": "On alloys and other crystals with few anions or none in our tests, it missed measured formation enthalpies by 0.05 eV per atom and volumes by 1.5% on average. Its competing phases and elements may have used any of our builds. Put on one zero, their energies agreed within 0.13 meV per atom in nine of ten, but about one magnetic run in fifty ended in another state."}, "notes": ["The values with spin–orbit coupling rest on a further run, with no atom moved. All the others leave it out. In our tests on six compounds, our DFT code and VASP differed by 0.01 eV per atom on average in the coupling's effect on the formation energy.", "The hull is built from a list of measured and predicted phases of these elements, in the same method. Most of those were relaxed by a learned potential and then loosely by DFT, which in a few left the potential's cell as it was.", "In our tests the cohesive energies of 22 transition metals missed by 0.4 eV per atom on average, and a compound carries its elements' errors in proportion.", "The states at the Fermi level are averaged over about 0.1 eV.", "A label such as Au1 counts that element's sites, in the structure's order.", "The formation energy is relative to ω-Zr (lower in r²SCAN than its usual form), fcc Au and fcc Al.", "Our list of phases has no other structure of this formula, so none was compared."], "structure": {"cell": {"a": 4.524, "c": 9.051}, "sites": [["Zr", "1a", 0, 0, 0], ["Au", "2c", 0, 0, 0.3224], ["Au", "2d", "1/3", "2/3", 0.1479], ["Au", "2d", "1/3", "2/3", 0.5262], ["Al", "2d", "1/3", "2/3", 0.8073]], "relaxed_in": "r²SCAN", "before_relaxation": {"source": "a calculated one from the Alexandria database", "space_group": "P-3m1", "cell": {"a": 4.592, "c": 8.977}, "sites": [["Zr", "1a", 0, 0, 0], ["Au", "2c", 0, 0, 0.3238], ["Au", "2d", "1/3", "2/3", 0.1458], ["Au", "2d", "1/3", "2/3", 0.5204], ["Al", "2d", "1/3", "2/3", 0.8087]]}}, "values": {"formation_energy_eV_per_atom": -0.349, "energy_above_hull_meV_per_atom": 97, "cohesive_energy_eV_per_atom": 4.06, "band_gap_eV": 0.0, "states_at_fermi_level_per_eV_per_atom": 0.42, "unenhanced_sommerfeld_coefficient_mJ_per_K2_per_mol_of_atoms": 0.99, "density_g_per_cm3": 13.74, "volume_Å3_per_atom": 17.82, "magnetic_order": "none", "formation_energy_with_spin_orbit_eV_per_atom": -0.366, "band_gap_with_spin_orbit_eV": 0.0, "states_at_fermi_level_with_spin_orbit_per_eV_per_atom": 0.42, "dimensions_of_bonding": 3, "is_polar": false, "nearest_neighbours_Å": {"Au–Al": 2.54, "Zr–Au": 2.92}, "neighbours": {"Zr": "8 Au (2 at 2.92 and 6 at 2.93 Å) and 6 Al at 3.14 Å", "Au1": "3 Al at 2.86 Å, 1 Zr at 2.92 Å and 10 Au at 2.95 to 3.22 Å", "Au2": "4 Al (3 at 2.64 and 1 at 3.08 Å), 3 Zr at 2.93 Å and 4 Au (3 at 3.05 and 1 at 3.42 Å)", "Au3": "1 Al at 2.54 Å and 10 Au at 2.65 to 3.42 Å", "Al": "8 Au at 2.54 to 3.08 Å and 3 Zr at 3.14 Å"}, "lowest_mixture_of_other_formulas": [{"formula": "Au7Al4", "space_group": "P2_1/m", "share_of_atoms": 0.489, "formation_energy_eV_per_atom": -0.349, "structure_is_from": "our own calculations"}, {"formula": "ZrAu3", "space_group": "Pmmn", "share_of_atoms": 0.444, "formation_energy_eV_per_atom": -0.548, "structure_is_from": "the Materials Project"}, {"formula": "AuAl2", "space_group": "Fm-3m", "share_of_atoms": 0.067, "formation_energy_eV_per_atom": -0.483, "structure_is_from": "the Materials Project"}], "energy_above_that_mixture_meV_per_atom": 97}, "notes_on_the_results": {"notes": ["DFT reaches this structure both by itself and after a learned potential has taken the relaxation's first steps. No distortion of lower symmetry was looked for, except any that an order of spins or orbitals brings, so the crystal may be unstable against one.", "No lower state came from starting with parallel or opposed spins."]}, "run_times": {"relaxation_and_ground_state": ["The learned potential PET-MAD, first guess at the structure, which DFT may not use (9 atoms): 14 s on 4 vCPUs (AMD EPYC).", "Our DFT code, r²SCAN single point, 8 runs (9 atoms): from 8 s (256 k-points, light settings) to 19 s (726 k-points) on 4 vCPUs (Intel Xeon), summing to 1.8 min.", "Our DFT code, r²SCAN single point, 3 runs (18 atoms, 128 k-points, spin-polarised, light settings): 9 to 20 s each on 16 vCPUs, summing to 44 s.", "Our DFT code, r²SCAN relaxation, 2 runs (9 atoms): 6 s (256 k-points, 4 steps) and 8 s (243 k-points, 12 steps) on 16 vCPUs (AMD EPYC).", "Our DFT code, r²SCAN relaxation (9 atoms, 108 k-points, 6 steps): 12 s on 4 vCPUs (Intel Xeon).", "Our DFT code, r²SCAN single point with band energies (9 atoms, 375 k-points, bands at 208 k-points): 8 s on 16 vCPUs (AMD EPYC).", "Our DFT code, r²SCAN single point with density of states (9 atoms, 196 k-points, 1,568-point k-mesh for the density of states): 7 s on 16 vCPUs (AMD EPYC).", "Our DFT code, r²SCAN+SOC single point with density of states (9 atoms, 196 k-points, 1,568-point k-mesh for the density of states): 17 s on 16 vCPUs (AMD EPYC).", "Together these used 33 vCPU-minutes."]}}